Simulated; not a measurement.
{"property": "adsorption energy", "adsorbate": "CO", "adsorbate_name": "carbon monoxide", "adsorbate_formula": "CO", "surface": "α-cristobalite SiO₂(101) with 4.9 single silanols per nm²", "series": ["Adsorption of light diatomic gases on α-cristobalite SiO₂(101) with 4.9 single silanols per nm², changing the molecule", "Adsorption of CO on hydroxylated crystalline oxides, changing the oxide", "Adsorption of CO on hydroxylated SiO₂, changing its form and face", "Adsorption of CO on the metals, nitrides and oxides that meet in selective deposition, changing the surface", "Adsorption of CO on α-cristobalite SiO₂(101), changing how the surface is ended"], "definition": "The energy of the slab with one adsorbate, less those of the relaxed clean slab and the free adsorbate, so that a negative one means binding. It has no zero-point, thermal or spin–orbit term.", "method": "Plane-wave PAW DFT, with a dipole correction and Gaussian smearing of 0.01 eV, extrapolated to none. r²SCAN+rVV10 relaxed the slabs at a cutoff of 570 eV with the Γ point. rev-vdW-DF2, RPBE-D3, HSE06-D3 and ωB97M-V are self-consistent single points on those structures, at 510 eV (570 for ωB97M-V). D3 is the dftd3 library's, with zero damping for RPBE and Becke–Johnson damping for HSE06. The free adsorbate is in a box, at Γ. The DFT code's cutoffs are the middle of a smooth edge, and its single points have its search for lower electronic states. The slab's runs have no spin, and that with the adsorbate was tested for a magnetic state.", "slab": "The slab was cut from the bulk crystal, with two sheets of tetrahedra. Its lowest layers are held at the bulk's places, and their cut bonds are capped with H. Its top was annealed with the learned potential PET-MAD-S 1.6, and r²SCAN+rVV10 then chose among several forms. Its cell has 64 O, 32 Si and 16 H, and one adsorbate on one side, which is 0.61 per nm².", "search": "The learned potential PET-MAD with D3 proposed poses from 80 starts and 24 further moves. DFT took a few steps in 10 trials, and went on to relax 4. The search was for the whole molecule, and didn't look for its reactions, whose products may lie much lower. Starts were put in contact, so a barrier may lie between the gas and a structure here.", "known_errors": "Against 14 measured energies of small molecules on hydroxylated silica, r²SCAN+rVV10 failed our check. It missed them by 0.51 eV on average (95% of their mean), mostly binding too strongly, and changes between like cases by 0.30 eV (326%). The other methods' errors in the energies were 83% in rev-vdW-DF2, 78% in RPBE-D3, 101% in HSE06-D3 and 93% in ωB97M-V. All but one of those cases set a powder against the best site of a small patch of glass, which has deep hollows and strained Si. They leave out additions across a Si–O bond, by a rule made after the first results. On quartz, the one crystal, r²SCAN+rVV10's error was 5%. In 76 adsorptions of molecules on silicon and, less often, its oxide and nitride, mostly weak ones, the mean differences from our values corrected to CCSD(T) were 8% (0.05 eV) for r²SCAN+rVV10, 10% for rev-vdW-DF2, 12% for ωB97M-V, 15% for RPBE-D3 and 17% for HSE06-D3. In 70 random cases, two searches that were at least as thorough as this one differed by over 0.05 eV in five (by up to 1.2 eV, or about 50%), and in a sixth only one of them found a minimum with the molecule whole. So a lower structure is missed in a few per cent or more. In 25 cases, 1.3 to 2 times the area moved the energy by 0.02 eV on average (1%), and 0.19 at most. In 27 cases on nine crystalline faces, a slab half as thick again moved it by 0.01 eV on average (1%) and 0.08 at most, but on rutile TiO₂(110) the thickness moved it by up to 0.3 eV (12%).", "adsorption_energy_eV": {"r²SCAN+rVV10": -0.22, "rev-vdW-DF2": -0.19, "RPBE-D3": -0.18, "HSE06-D3": -0.24, "ωB97M-V": -0.21}, "agreement": "The 5 functionals agree on the sign. They span 0.06 eV, or 27% of r²SCAN+rVV10's value.", "in_r²SCAN+rVV10": {"geometry": {"about": "A bond here is a distance within 0.4 Å of the sum of two covalent radii, or 0.3 Å with H.", "binding": "No atom of it is within bonding distance of the surface, and it has no ordinary hydrogen bond.", "pair_that_comes_nearest_to_a_bond_ang": {"adsorbate C to surface H": 2.26}, "height_of_its_lowest_C_over_the_outermost_O_ang": 1.07, "its_most_changed_bonds_free_and_adsorbed_ang": {"C–O": [[1.126, 1.124]]}, "largest_move_in_the_slab_but_for_H_ang": {"O": 0.16}, "shortest_distance_to_its_periodic_images_ang": 11.78}, "parts_of_the_energy_eV": {"straining_the_slab": 0.03, "straining_the_adsorbate": 0.0, "joining_the_two_in_those_shapes": -0.25}, "rVV10's_term_within_the_whole_eV": -0.09, "bader_charges_e": {"net_on_the_adsorbate's_atoms": 0.01}, "dipole_of_the_free_adsorbate_debye": 0.18, "shift_of_the_vacuum_level_on_adsorption_eV": -0.14, "vibrations": {"about": "Harmonic and unscaled. The slab is fixed. Modes against the surface are rough, and those under 100 cm⁻¹ aren't listed.", "free_per_cm": [2196], "adsorbed_per_cm": [2212, 151, 146], "change_of_zero_point_energy_on_adsorption_eV": 0.03}, "other_relaxed_structures": [{"binding": "No atom of it is within bonding distance of the surface. It accepts 1 hydrogen bond.", "energy_from_the_same_zero_eV": -0.12}], "structure": {"about": "In Å, from the slab's nearest atom, with z along the outward normal.", "cell_ang": [[12.857, 0.0, 0.0], [-2.052, 12.692, 0.0], [0.0, 0.0, 25.0]], "adsorbate": ["C 2.20 0.16 0.52", "O 3.28 0.46 0.52"], "nearest_atoms_of_the_slab": ["H 0.00 0.00 0.00", "O -0.73 0.36 -0.51", "O 2.02 -1.33 -2.33", "O 4.61 -1.22 -1.89", "O 0.88 2.00 -1.88", "O 2.99 -2.93 -0.57", "O 3.40 2.14 -2.56", "O 5.19 3.19 -0.87", "Si 3.33 -2.21 -1.99", "Si -0.40 1.01 -1.96", "H 0.62 -3.18 -0.51", "Si 4.95 2.51 -2.34"]}}, "orbital_levels_from_the_vacuum_eV": {"about": "A thin slab's edges differ from a thick crystal's, and may be those of either face. An empty level within 1.2 eV of the vacuum is left out.", "r²SCAN+rVV10": {"clean_slab_over_the_whole_zone": {"highest_filled": -8.31, "lowest_empty": -1.59}, "free_adsorbate": {"highest_filled": -9.43, "lowest_empty": -1.61}, "with_the_adsorbate_on_the_mesh": {"highest_filled": -8.1, "lowest_empty": -2.04, "shares_of_those_on_the_adsorbate": [0.0, 0.9]}}, "HSE06": {"clean_slab_over_the_whole_zone": {"highest_filled": -9.17, "lowest_empty": -1.4}, "free_adsorbate": {"highest_filled": -10.32}, "with_the_adsorbate_on_the_mesh": {"highest_filled": -9.01, "lowest_empty": -1.45, "shares_of_those_on_the_adsorbate": [0.0, 0.86]}}}, "runs_below": "They are those on the slab with its adsorbate, and any that ran out of memory. The references' had like inputs, and are left out with their warnings. The first steps were stopped after six on purpose, which the DFT code can call a failure.", "run_times": ["search for poses with the learned potential PET-MAD-S 1.6.0 and D3 (114 atoms): 1,110 s on 16 vCPUs (AMD EPYC).", "r²SCAN+rVV10 first steps from several poses in the DFT code, 3 runs (114 atoms): 179 to 378 s each on 8 vCPUs (AMD EPYC).", "r²SCAN+rVV10 relaxation, 4 runs (114 atoms): 94 to 297 s each on 8 vCPUs (AMD EPYC).", "r²SCAN+rVV10 forces at displaced structures, for vibrations, in the DFT code (114 atoms): 398 s on 8 vCPUs (AMD EPYC).", "r²SCAN+rVV10 single point, 2 runs (114 atoms): 100 to 246 s each on 8 vCPUs (AMD EPYC).", "rev-vdW-DF2 and RPBE single points (114 atoms): 58 s on 8 vCPUs (AMD EPYC).", "HSE06 single point (114 atoms): 13 s on one H100.", "ωB97M-V single point (114 atoms): 25 s on one H200."]}